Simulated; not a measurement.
{"formula": "Ba2CrAmO6", "space_group": "Fm-3m", "property": "relaxed structure and formation energy", "method": {"name": "r²SCAN+U (U = 1 eV on Cr)", "program": "dft", "known_error": "On oxides and halides with a U in our tests, it missed measured formation enthalpies by 0.03 eV per atom and volumes by 1% on average."}, "notes": ["DFT took every step of the relaxation. No distortion of lower symmetry was looked for, except any that an order of spins or orbitals brings, so the crystal may be unstable against one.", "The values with spin–orbit coupling rest on a further run, with no atom moved and the spins started along c. All the others leave it out. With Pa to Cm we haven't tested the coupling's effect on the formation energy against measurement, and it can differ much between functionals and between programs.", "The hull is built from a list of measured and predicted phases of these elements, in the same method. Most of those were relaxed by a learned potential and then loosely by DFT, which in a few left the potential's cell as it was.", "The energies of the metals with a U, and of O₂, F₂ and Cl₂, each have a shift that is fitted to measured formation enthalpies.", "The density takes Am's mass number as 243.", "Our list of phases has no other structure of this formula, so none was compared.", "Nearly all the compounds of Am from which the hull is built are copies of like elements' compounds, so a missing competing phase is likelier than usual.", "A partly filled 5f shell has several states in r²SCAN, and a calculation can end in one that is up to 0.1 eV per atom above the lowest, with another gap and another ranking of the magnetic orders. In our tests against measurement, r²SCAN bound trivalent americium too weakly, by about 0.8 eV for each Am atom, and tetravalent by 0.4. So it can make americium divalent where it really isn't.", "The moments on americium are the spins alone, without the orbital moment. In trivalent americium, the usual kind, the orbital moment cancels the spin, so americium may really have no moment.", "Americium has no stable isotope, so this crystal is radioactive.", "r²SCAN+U can choose the wrong magnetic order, or give one to a crystal that really has none."], "structure": {"cell": {"a": 8.27}, "sites": [["Ba", "8c", 0.25, 0.25, 0.25], ["Cr", "4a", 0, 0, 0], ["Am", "4b", 0.5, 0.5, 0.5], ["O", "24e", 0.2435, 0, 0]], "relaxed_in": "r²SCAN+U (U = 1 eV on Cr)", "before_relaxation": {"source": "a guess, made by putting other elements into another crystal's structure, with its cell estimated from like compounds, by learned potentials and a fit to DFT's volumes", "space_group": "Fm-3m", "cell": {"a": 8.256}, "sites": [["Ba", "8c", 0.25, 0.25, 0.25], ["Cr", "4a", 0, 0, 0], ["Am", "4b", 0.5, 0.5, 0.5], ["O", "24e", 0.2424, 0, 0]]}}, "values": {"formation_energy_eV_per_atom": -2.891, "energy_above_hull_meV_per_atom": 24, "band_gap_eV": 0.82, "gap_is_direct": false, "least_direct_gap_eV": 0.99, "density_g_per_cm3": 7.82, "volume_Å3_per_atom": 14.14, "magnetic_order": "ferrimagnetic", "kind_of_order_is_decided_in_this_method": true, "net_moment_μB_per_formula_unit": 1.0, "formation_energy_with_spin_orbit_eV_per_atom": -2.953, "band_gap_with_spin_orbit_eV": 0.82, "dimensions_of_bonding": 3, "is_polar": false, "nearest_neighbours_Å": {"Cr–O": 2.01, "Am–O": 2.12, "Ba–O": 2.92}, "neighbours": {"Ba": "12 O at 2.92 Å [BaO₁₂ cuboctahedron]", "Cr": "6 O at 2.01 Å [CrO₆ octahedron]", "Am": "6 O at 2.12 Å [AmO₆ octahedron]", "O": "1 Cr at 2.01 Å, 1 Am at 2.12 Å and 4 Ba at 2.92 Å"}, "shortest_distances_of_other_pairs_Å": {"Ba–Cr": 3.58, "Ba–Am": 3.58}, "lowest_mixture_of_other_formulas": [{"formula": "BaAmO3", "space_group": "R-3c", "share_of_atoms": 0.5, "formation_energy_eV_per_atom": -3.169, "structure_is_by_analogy": true}, {"formula": "Ba3Cr2O8", "space_group": "C2", "share_of_atoms": 0.325, "formation_energy_eV_per_atom": -2.686, "structure_is_from": "the Materials Project"}, {"formula": "BaCr2O4", "space_group": "Pmmn", "share_of_atoms": 0.175, "formation_energy_eV_per_atom": -2.611, "structure_is_from": "the Materials Project"}], "energy_above_that_mixture_meV_per_atom": 24}, "notes_on_the_results": {"notes": ["Through its 12 O, Ba shares faces with 6 Ba, 4 Cr and 4 Am, and corners with 12 Ba. Through its 6 O, Cr shares faces with 8 Ba, and corners with 6 Am. Through its 6 O, Am shares faces with 8 Ba, and corners with 6 Cr.", "The formation energy is relative to bcc Ba, Cr's fitted energy, distorted double hcp Am (antiferromagnetic in r²SCAN, unlike the real metal) and O₂'s fitted energy.", "The relaxed crystal is itself among the listed phases, one built by analogy with a form of Ba₂CrUO₆.", "Occupations of the d shells' natural orbitals, out of 1 for each spin, with U = 1 eV on Cr: Cr, majority 0.98 × 3, 0.31 × 2 and minority 0.22 × 2, 0.10 × 3.", "The band gap runs from the top of the valence bands at X in the minority spin to the bottom of the conduction bands at L in the other. The least direct gap within one spin lies at L. r²SCAN puts the filled 5f levels of americium too high and the empty ones too low, so the real gap may be much wider than r²SCAN's, as it was by 1.5 to 2 eV in our tests of three dioxides."]}, "run_times": {"relaxation_and_ground_state": ["r²SCAN+U single point, 13 runs (spin-polarised): from 15 s (10 atoms, 4×4×4 k-mesh) to 51 s (10 atoms, 8×8×8 k-mesh) on 4 vCPUs (Intel Xeon), summing to 5.8 min.", "r²SCAN+U search for the lowest filling of the orbitals (10 atoms, 16 k-points, spin-polarised, light settings): 12 s on 4 vCPUs (Intel Xeon).", "r²SCAN+U relaxation, 2 runs (10 atoms, 5×5×5 k-mesh, spin-polarised, 5 steps): 44 to 50 s each on 4 vCPUs (Intel Xeon).", "r²SCAN+U single point with band energies, 4 runs (10 atoms, spin-polarised): from 28 s (7×7×7 k-mesh, bands at 15 k-points) to 40 s (7×7×7 k-mesh, bands at 32 k-points) on 4 vCPUs (Intel Xeon), summing to 2.3 min.", "r²SCAN+U+SOC single point with band energies (10 atoms, 5×5×5 k-mesh, bands at 14 k-points): 2.9 min on 4 vCPUs (Intel Xeon).", "Together these used 51 vCPU-minutes."]}}